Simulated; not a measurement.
{"formula": "NaBH4", "space_group": "P4_2/nmc", "property": "shifts of the vibrations at Γ with pressure", "method": {"name": "harmonic modes at Γ, from force constants by perturbation theory in r²SCAN, in cells with 2% less and more volume, with the shape and atoms relaxed", "program": "The DFT code, with our own scripts for the modes and their slopes", "known_error": "In our tests on 14 insulators without moments, half of 62 measured slopes, all under 10 cm⁻¹ per GPa, were met within 0.4, and nine in ten within 1.1."}, "notes": ["A Grüneisen parameter is −d ln ν/d ln V, and a slope is that times the frequency over the bulk modulus, both at zero pressure and 0 K.", "In our tests, two codes' Grüneisen parameters differed by up to 0.15 for lines above 170 cm⁻¹, and mostly by up to 0.4 for those from 90 to 150, and none under 90 was compared. For a line near 90 cm⁻¹ that pressure softens fast, they were −5.9 and −4.4.", "Polar modes are taken at their transverse frequencies.", "The remaining notes are on the crystal's structure and ground state.", "The gap in r²SCAN is typically 20 to 30% too narrow, by our tests."], "caution": "Some of these results are doubtful; see the notes after them.", "structure": {"origin_choice": 2, "cell": {"a": 4.294, "c": 5.802}, "sites": [["Na", "2a", 0.75, 0.25, 0.75], ["B", "2b", 0.75, 0.25, 0.25], ["H", "8g", 0.25, 0.5175, 0.6295]], "relaxed_in": "r²SCAN", "starting_structure": "a calculated one from the Materials Project"}, "values": {"highest_mode_slope_cm-1_per_GPa": 21.0, "highest_mode_gruneisen_parameter": 0.19, "least_gruneisen_parameter_of_modes_from_50_cm-1": 0.15, "modes": [{"frequency_cm-1": 105, "symmetry": "Eg", "allowed_in": "Raman", "gruneisen_parameter": 1.9, "slope_cm-1_per_GPa": 9.2, "kinetic_energy_and_motion": "Na 98%"}, {"frequency_cm-1": 153, "symmetry": "Eu", "allowed_in": "infrared", "gruneisen_parameter": 3.4, "slope_cm-1_per_GPa": 23.1, "kinetic_energy_and_motion": "B 45%, Na 38%, H 17%; shifts BH₄ groups"}, {"frequency_cm-1": 156, "symmetry": "B1g", "allowed_in": "Raman", "gruneisen_parameter": 1.1, "slope_cm-1_per_GPa": 7.7, "kinetic_energy_and_motion": "Na 95%"}, {"frequency_cm-1": 166, "symmetry": "Eg", "allowed_in": "Raman", "gruneisen_parameter": 2.4, "slope_cm-1_per_GPa": 18.3, "kinetic_energy_and_motion": "B 64%, H 35%; shifts BH₄ groups"}, {"frequency_cm-1": 189, "symmetry": "B1u", "allowed_in": "neither Raman nor infrared", "gruneisen_parameter": 2.97, "slope_cm-1_per_GPa": 25.3, "kinetic_energy_and_motion": "H 100%; turns BH₄ groups"}, {"frequency_cm-1": 223, "symmetry": "A2u", "allowed_in": "infrared", "gruneisen_parameter": 1.93, "slope_cm-1_per_GPa": 19.4, "kinetic_energy_and_motion": "B 46%, Na 39%; shifts BH₄ groups"}, {"frequency_cm-1": 276, "symmetry": "Eu", "allowed_in": "infrared", "gruneisen_parameter": 1.81, "slope_cm-1_per_GPa": 22.5, "kinetic_energy_and_motion": "H 98%; turns BH₄ groups"}, {"frequency_cm-1": 277, "symmetry": "B1g", "allowed_in": "Raman", "gruneisen_parameter": 1.58, "slope_cm-1_per_GPa": 19.7, "kinetic_energy_and_motion": "B 73%, H 22%; shifts BH₄ groups"}, {"frequency_cm-1": 382, "symmetry": "Eg", "allowed_in": "Raman", "gruneisen_parameter": 1.56, "slope_cm-1_per_GPa": 26.9, "kinetic_energy_and_motion": "H 89%; turns BH₄ groups"}, {"frequency_cm-1": 410, "symmetry": "A2g", "allowed_in": "neither Raman nor infrared", "gruneisen_parameter": 1.58, "slope_cm-1_per_GPa": 29.2, "kinetic_energy_and_motion": "H 100%; turns BH₄ groups"}, {"frequency_cm-1": 1131, "symmetry": "Eu", "allowed_in": "infrared", "gruneisen_parameter": 0.19, "slope_cm-1_per_GPa": 9.5, "kinetic_energy_and_motion": "H 84%, B 16%; bends BH₄ groups"}, {"frequency_cm-1": 1144, "symmetry": "Eg", "allowed_in": "Raman", "gruneisen_parameter": 0.21, "slope_cm-1_per_GPa": 11.1, "kinetic_energy_and_motion": "H 85%, B 15%; bends BH₄ groups"}, {"frequency_cm-1": 1158, "symmetry": "A2u", "allowed_in": "infrared", "gruneisen_parameter": 0.21, "slope_cm-1_per_GPa": 11.0, "kinetic_energy_and_motion": "H 84%, B 16%; bends BH₄ groups"}, {"frequency_cm-1": 1163, "symmetry": "B1g", "allowed_in": "Raman", "gruneisen_parameter": 0.22, "slope_cm-1_per_GPa": 11.3, "kinetic_energy_and_motion": "H 86%; bends BH₄ groups"}, {"frequency_cm-1": 1274, "symmetry": "A1u", "allowed_in": "neither Raman nor infrared", "gruneisen_parameter": 0.16, "slope_cm-1_per_GPa": 9.4, "kinetic_energy_and_motion": "H 100%; bends BH₄ groups"}, {"frequency_cm-1": 1289, "symmetry": "B2g", "allowed_in": "Raman", "gruneisen_parameter": 0.2, "slope_cm-1_per_GPa": 11.4, "kinetic_energy_and_motion": "H 100%; bends BH₄ groups"}, {"frequency_cm-1": 1303, "symmetry": "B2u", "allowed_in": "neither Raman nor infrared", "gruneisen_parameter": 0.19, "slope_cm-1_per_GPa": 11.0, "kinetic_energy_and_motion": "H 100%; bends BH₄ groups"}, {"frequency_cm-1": 1305, "symmetry": "A1g", "allowed_in": "Raman", "gruneisen_parameter": 0.19, "slope_cm-1_per_GPa": 11.0, "kinetic_energy_and_motion": "H 100%; bends BH₄ groups"}, {"frequency_cm-1": 2389, "symmetry": "B2u", "allowed_in": "neither Raman nor infrared", "gruneisen_parameter": 0.15, "slope_cm-1_per_GPa": 16.0, "kinetic_energy_and_motion": "H 100%; stretches B–H symmetrically"}, {"frequency_cm-1": 2394, "symmetry": "Eu", "allowed_in": "infrared", "gruneisen_parameter": 0.17, "slope_cm-1_per_GPa": 18.0, "kinetic_energy_and_motion": "H 90%; stretches B–H antisymmetrically"}, {"frequency_cm-1": 2394, "symmetry": "A1g", "allowed_in": "Raman", "gruneisen_parameter": 0.15, "slope_cm-1_per_GPa": 16.5, "kinetic_energy_and_motion": "H 100%; stretches B–H symmetrically"}, {"frequency_cm-1": 2426, "symmetry": "A2u", "allowed_in": "infrared", "gruneisen_parameter": 0.19, "slope_cm-1_per_GPa": 20.7, "kinetic_energy_and_motion": "H 90%; stretches B–H antisymmetrically"}, {"frequency_cm-1": 2427, "symmetry": "Eg", "allowed_in": "Raman", "gruneisen_parameter": 0.18, "slope_cm-1_per_GPa": 19.2, "kinetic_energy_and_motion": "H 90%; stretches B–H antisymmetrically"}, {"frequency_cm-1": 2465, "symmetry": "B1g", "allowed_in": "Raman", "gruneisen_parameter": 0.19, "slope_cm-1_per_GPa": 21.0, "kinetic_energy_and_motion": "H 91%; stretches B–H antisymmetrically"}], "bulk_modulus_GPa": 22, "percent_change_of_axes_for_1_percent_of_volume": {"a": 0.36, "c": 0.27}}, "measured": ["Measured: bulk modulus 22.2 GPa (tetragonal)."], "ground_state": {"method": "r²SCAN", "program": "dft", "energy_above_hull_meV_per_atom": 0, "magnetic_order": "none"}, "notes_on_the_results": {"notes": ["Those differ slightly, which adds to the error of any difference between the runs, and can by itself fail a check.", "A separate calculation of its harmonic spectrum, by frozen waves, found no imaginary mode at its own wavevectors."]}, "run_times": {"this_property": ["r²SCAN relaxation in a fixed cell, 5 runs (12 atoms, 360 k-points): from 3 s (1 step) to 12 s (3 steps) on 16 vCPUs, summing to 29 s.", "r²SCAN DFPT Γ-point phonons with their ground state, 2 runs (12 atoms, 96 k-points): 5 s each on 16 vCPUs (AMD EPYC).", "r²SCAN DFPT Γ-point phonons with their ground state (12 atoms, 96 k-points): 21 s on 16 vCPUs (Intel Xeon).", "Together these used 16 vCPU-minutes."]}}